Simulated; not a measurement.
{"formula": "Ge2Te2S", "space_group": "Cmc2_1", "property": "surface energy and work function", "of": {"face": "(0 1 0)", "termination": "Te, with Ge at 0.25 Å beneath it as cut"}, "method": {"name": "r²SCAN+rVV10 on a slab", "program": "dft", "known_error": "In our r²SCAN tests, work functions were 0.2 eV too low on average and up to 0.7 (37 faces of 16 crystals), and five elements' mean surface energies within 21% of measurement; compounds' are untested."}, "notes": ["The surface stress is rough: in our test on one face of a metal, it went from 0.8 to 1.9 N/m with the mesh and the thickness.", "The cut breaks 17.9 Ge–Te (3.16 Å) bonds per nm², for the two new faces together.", "The slab is bare and stoichiometric. A learned potential (PET-OMat) chose its cut and starting positions, from which r²SCAN+rVV10 relaxed it. A reconstruction may have been missed, and no other thickness was tried.", "The values leave out spin–orbit coupling."], "caution": "Some of these results are doubtful; see the notes after them.", "structure": {"cell": {"a": 3.871, "b": 22.882, "c": 5.78}, "sites": [["Ge", "4a", 0, 0.1069, 0], ["Ge", "4a", 0, 0.3098, 0.083], ["Te", "4a", 0, 0.2991, 0.6014], ["Te", "4a", 0, 0.485, 0.4793], ["S", "4a", 0, 0.1199, 0.5978]], "relaxed_in": "r²SCAN+rVV10", "starting_structure": "a calculated one from the Alexandria database", "slab": {"atoms": 10, "thickness_A": 11.4, "surface_cell": {"a": 3.87, "b": 5.78, "gamma": 90.0}}}, "values": {"surface_energy_J_per_m2": 0.37, "work_function_eV": 4.62, "tensile_surface_stress_averaged_over_directions_N_per_m": 0.2, "outer_atoms_move_out_from_slab_middle_A": {"Te": -0.09}}, "ground_state": {"method": "r²SCAN+rVV10", "program": "dft", "energy_above_hull_meV_per_atom": 102, "magnetic_order": "none"}, "notes_on_the_results": {"notes": ["The atoms of so soft a crystal can stay where the learned potential left them, with forces under the limit, so the outer atoms' moves are unsure."]}, "run_times": {"this_property": ["The learned potential PET-OMat, first guess at the structure, which DFT may not use (10 atoms): 12 s on 4 vCPUs (AMD EPYC).", "The learned potential PET-OMat, screening and relaxations of candidate slabs, 3 runs (at most 112 atoms): from 21 s (1 face) to 4.7 min (15 faces) on 16 vCPUs (AMD EPYC), summing to 6.3 min.", "r²SCAN+rVV10 relaxation in a fixed cell (40 atoms, 21 k-points, cell with vacuum, 8 steps): 7 s on one H100 GPU.", "r²SCAN+rVV10 relaxation in a fixed cell, 3 runs (cell with vacuum): from 14 s (10 atoms, 70 k-points, 7 steps) to 2.1 min (30 atoms, 40 k-points, 8 steps) on 16 vCPUs (AMD EPYC), summing to 4.5 min.", "r²SCAN+rVV10 single point (40 atoms, 40 k-points, cell with vacuum): 3.4 min on 4 vCPUs (Intel Xeon 6975P-C).", "r²SCAN+rVV10 single point, 5 runs: from 10 s (10 atoms, 140 k-points, cell with vacuum) to 75 s (30 atoms, 70 k-points, cell with vacuum) on 16 vCPUs (AMD EPYC), summing to 3.5 min.", "r²SCAN+rVV10 single point (10 atoms, 880 k-points): 3.7 min on 4 vCPUs (Intel Xeon Platinum 8175M).", "Together these used 4.3 vCPU-hours and 7 s of an H100.", "These runs were for 4 cuts of its faces together."]}}